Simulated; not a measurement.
{"formula": "CuGaO2", "space_group": "R-3m", "property": "point defect", "of": {"defect": "interstitial H"}, "method": {"name": "HSE06 supercell at one k-point, with the atoms held where r²SCAN left them after a search in PBEsol, and corrected for its size", "program": "VASP 6.6.1, with our DFT code for the band gap and the permittivities, and pydefect 0.10.1 for the correction", "known_error": "Hydrogen's levels were 0.09 eV from measured ones on average in eight semiconductors."}, "notes": ["Charges from +1 to −1 were calculated, in a supercell of 80 atoms whose images lie 10.3 Å apart. There, at one mean-value k-point, away from Γ, VASP relaxed eleven defect structures with PBEsol, and then, with r²SCAN, the best at each charge that the defect held. A relaxation stops, often at its first step in the second functional, once it is predicted to gain under 4 meV more in the first or 8 meV in the second, and that gain is counted. One that runs out of steps may have up to 50 meV left. The size correction (after Kumagai and Oba) uses a static permittivity of 6.9 to 11.3 by axis.", "Only its likeliest places were calculated, so a lower one may have been missed. Only the nearest neighbours are listed, so longer bonds may be left out.", "The remaining notes are on the crystal's structure and ground state.", "r²SCAN puts Cu's and Ag's filled d levels too high, so such a compound's gap is typically 0.8 to 1.5 eV too narrow, and can close."], "caution": "Some of these results are doubtful; see the notes after them.", "structure": {"cell": {"a": 2.966, "c": 17.149}, "sites": [["Cu", "3a", 0, 0, 0], ["Ga", "3b", 0, 0, 0.5], ["O", "6c", 0, 0, 0.1079]], "relaxed_in": "r²SCAN", "starting_structure": "a calculated one from the Materials Project"}, "values": {"host_band_gap_eV": 2.45, "stable_charges": [1, 0, -1], "transition_levels": [{"charges": "+1/0", "above_valence_band_eV": 0.69, "below_conduction_band_eV": 1.76}, {"charges": "0/-1", "above_valence_band_eV": 2.18, "below_conduction_band_eV": 0.27}]}, "ground_state": {"method": "r²SCAN", "program": "our DFT code", "energy_above_hull_meV_per_atom": 0, "magnetic_order": "none"}, "notes_on_the_results": {"notes": ["VASP then ran HSE06 on three of the defect's structures and on the perfect cell, with the atoms held. Those are the states that were stable in r²SCAN or might become so, and the hybrid hasn't tested any other charge. The valence-band top is the perfect cell's highest level, moved by r²SCAN's step from its k-point to the true top, and the gap of 2.5 eV is HSE06's by our DFT code.", "As the Fermi level rises through the gap, the defect's charge goes from +1 to 0, then −1. (+1/0) lies 0.69 eV above the valence-band top and 1.76 eV below the conduction-band bottom. (0/−1) lies 2.18 eV above the valence-band top and 0.27 eV below the conduction-band bottom.", "Counting from the valence-band top, the study from r²SCAN's energies, in the same gap, has (+1/0) at 1.17 eV; (0/−1) at 2.33 eV.", "At a charge of +1, it has 3 Cu at 1.70 Å. At a charge of 0, with one unpaired electron and 77% of the atoms' spin on three Cu and one H, it has 3 Cu at 1.70 Å. At a charge of −1, it has 3 Cu at 1.70 Å.", "HSE06 often makes so wide a gap too narrow, by a few tenths of an eV or, in the widest, by over 2 eV, so levels may lie further from one edge or both than is given, and one just inside the true gap may be missed."]}, "run_times": {"this_property": ["Our DFT code, r²SCAN single point (4 atoms, 256 k-points): 2 s on 4 vCPUs (AMD EPYC).", "Our DFT code, HSE06 single point with band energies (4 atoms, 432 k-points, bands at 2 k-points): 19 s on 16 vCPUs (AMD EPYC).", "Our DFT code, r²SCAN single point with band energies (4 atoms, 400 k-points, bands at 4 k-points): 3 s on 4 vCPUs (AMD EPYC).", "Our DFT code, r²SCAN DFPT Γ-point phonons, permittivity and Born charges with their ground state (4 atoms, 432 k-points, further k-points of its own for the field's response): 21 s on 4 vCPUs (AMD EPYC).", "pydefect, finite-size charge corrections, 13 runs: 2 to 3 s each on 4 vCPUs, summing to 33 s.", "Its runs, timed or not, include those on the perfect crystal, and the semilocal search for the defect's structures."]}}